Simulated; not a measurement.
{"step": "CH2* → CH* + H*", "face": "TiSi(210)", "about": "Part of a network of reactions for the thermal atomic layer deposition of TiSi on itself. The slab was cut from the crystal at rev-vdW-DF2's lattice (a = 6.520, b = 3.632, c = 4.994 Å), and is 8.2 Å thick, with its lowest 56% of atoms held and Si outermost. In rev-vdW-DF2 it had the lowest surface energy of 38 endings of 9 low-index faces that aren't polar, each in its smallest cell, at chemical potentials midway between those of the film's equilibria with its two neighbouring solids. In rev-vdW-DF2's tests of this slab with Cl, CO and an adatom, a finer k-mesh than the energies' moved an energy of adsorption by up to 0.005 eV (0.3%), a wider cell (where the site was the same) by 0.006 eV (0.4%), and more held layers by 0.03 eV (1.6%), where the percentages are of those energies' mean size.", "method": "Plane-wave PAW DFT in our DFT code. rev-vdW-DF2 made the structures and vibrations, from starts that learned potentials proposed, and r²SCAN+rVV10, optB88-vdW and RPBE are single points on those structures. optB88-vdW is close kin to rev-vdW-DF2, so their agreement shows little, and RPBE has no dispersion, so it binds large fragments too weakly. A star marks what is adsorbed. Each fragment is alone in its cell on a clean face, where a film that grows is crowded and rough. Energies are electronic, with no zero-point energy unless they say so. The slab is Ti32Si32, with its lowest 36 atoms held, in a cell of 0.97 nm² by 22.5 Å, with a dipole correction. Its k-mesh is 2×2 shifted for structures and 3×3 shifted for energies, which are extrapolated from a Gaussian smearing of 0.2 eV. Each energy had a search for lower electronic states. rev-vdW-DF2's also tested for a magnet, and the other methods have spin only where it found one. Wavenumbers are with the slab held still, so by the reduced mass the stretch of a bond to one of its atoms is too low, by up to about half where that atom is much the lighter. Reactants and products are each at their lowest found, and apart, from runs that aren't among those timed here. Atoms count as bonded within 1.22 times the sum of their covalent radii plus 0.1 Å, and hollows of different stacking aren't told apart.", "search": "The learned potential PET-MAD began 18 scans and 40 guesses with the bonds half made, and refined the lowest, which it also tried at 24 other places. Another learned potential climbed from 32 copies of the lowest tops. DFT tried 4 of the lowest paths, and a lower one may exist. Moves between sites and conformers are taken to be faster than the step. One calculator jumped between all these structures, which is the likely cause of any warning on its trajectory's energy.", "known_errors": ["Against 15 barriers of small molecules on Ru, Rh, Ir and NiAl, derived from measurements (three are those of functionals that match molecular beams, one of them RPBE), the mean absolute error was 0.41 eV (46% of the mean size) in rev-vdW-DF2, 0.50 (55%) in r²SCAN+rVV10, 0.35 (39%) in optB88-vdW and 0.16 (18%) in RPBE. On average rev-vdW-DF2 put the 7 from the gas 0.56 eV (77%) too low, the 5 splittings on the surface 0.29 eV (31%) too low and the 3 recombinations 0.28 eV (22%) too high. In rev-vdW-DF2, 29 differences between them of over 0.2 eV (0.87 on average) were 58% off, and 86% had the right sign. So rev-vdW-DF2 missed our pass mark (0.2 eV and 25%, with differences under 50% off and 85% right in sign). RPBE met it. Trends between faces are barely tested. No measured case had a halogen, a precursor or a large ligand, or was on Mo or a silicide.", "A random 162 steps were searched again on PET-MAD alone, about three times as hard and from another seed. In rev-vdW-DF2 its top was over 0.1 eV lower (about 14% of a typical barrier) in 24, and that much higher in 11. Only 10 of the lower ones were converged saddles that lead to the products, and those were at most 0.5 eV lower.", "As a test of the program alone, VASP made r²SCAN+rVV10 single points on the same structures for 1099 steps of smaller fragments without spin. Its barriers differed from our DFT code's by a mean 0.004 eV (0.6% of their mean size), and by at most 0.03."], "outcome": "The top is a saddle that was converged on DFT's forces, with a negative curvature along its mode. DFT relaxations from its two sides gave the structures before and after it. Those could stop at 0.05 eV/Å, so either may be a shelf and no true minimum.", "top_above_the_reactants_eV": {"rev-vdW-DF2": 0.96, "r²SCAN+rVV10": 1.03, "optB88-vdW": 1.01, "RPBE": 0.99, "range": "0.07 eV, 7% of their mean size (0.07 eV without RPBE)"}, "reaction_energy_eV": {"rev-vdW-DF2": 0.31, "r²SCAN+rVV10": 0.3, "optB88-vdW": 0.31, "RPBE": 0.37, "range": "0.07 eV, 22% of their mean size (0.01 eV without RPBE)", "signs": "agree"}, "rates": {"about": "By transition-state theory, at kT/h over the highest in free energy of the top and the two sides, with no tunnelling, diffusion or count of equivalent paths. Where two fragments meet, a constant is per site, and is to be multiplied by both coverages. The adsorbate's atoms vibrate harmonically on a rigid slab, with imaginary modes and those under 50 cm⁻¹ raised to that, which understates the entropy of what is loosely bound.", "°C": [200, 300, 400], "forward": {"rev-vdW-DF2_zero_point_change_to_the_top_eV": -0.14, "rev-vdW-DF2_prefactor_over_the_top_at_300_°C_per_s": "9.6e+12", "log10_rate_constant_per_s": {"rev-vdW-DF2": [4.2, 5.8, 6.9], "r²SCAN+rVV10": [3.4, 5.1, 6.4], "optB88-vdW": [3.7, 5.4, 6.6], "RPBE": [3.9, 5.5, 6.7], "range": [0.8, 0.7, 0.5], "range_without_RPBE": [0.8, 0.7, 0.5]}}, "backward": {"rev-vdW-DF2_zero_point_change_to_the_top_eV": -0.04, "rev-vdW-DF2_prefactor_over_the_top_at_300_°C_per_s": "1.1e+13", "log10_rate_constant_per_s": {"rev-vdW-DF2": [6.4, 7.6, 8.5], "r²SCAN+rVV10": [5.5, 6.9, 7.9], "optB88-vdW": [5.9, 7.2, 8.1], "RPBE": [6.8, 7.9, 8.7], "range": [1.3, 1.0, 0.8], "range_without_RPBE": [0.9, 0.7, 0.6]}}}, "in_rev-vdW-DF2": {"apart": {"CH2*": "C to 1 Si and 2 Ti", "CH*": "C to 1 Si and 2 Ti", "H*": "H to 1 Si and 2 Ti"}, "along_the_path": {"before": {"eV_against_the_top_on_the_structures_mesh": -0.97, "parting_C1–H3_Å": 1.11, "bonded": "C to 1 Si and 2 Ti"}, "top": {"eV_against_the_top_on_the_structures_mesh": 0.0, "parting_C1–H3_Å": 1.65, "bonded": "C to 1 Si and 2 Ti; H to 1 Ti"}, "after": {"eV_against_the_top_on_the_structures_mesh": -0.58, "parting_C1–H3_Å": 2.69, "bonded": "C to 1 Si and 2 Ti; H to 2 Ti"}}, "at_the_top": {"bonds_to_the_slab_Å": {"C1–Si(s)": [1.94], "C1–Ti(s)": [2.08, 2.13], "H3–Ti(s)": [1.78]}, "own_bonds_Å": {"C1–H2": 1.1}, "bader_charge_e": -1.45, "bader_charges_e": {"C1": -1.31, "H2": 0.06, "H3": -0.2}, "work_function_eV": {"clean": 4.59, "with_it": 4.44}, "d_band_centre_of_the_bonded_atoms_when_clean_eV": 1.05, "largest_move_of_a_slab_atom_Å": 0.18, "wavenumbers_cm-1": "1057i 337 368 432 496 602 879 1560 2982", "structure_Å": "C1 0.00 0.00 0.77; H2 -0.26 -0.07 1.84; H3 0.47 -1.58 0.72; Ti(s) 1.13 -0.84 -0.76; Ti(s) -1.73 0.44 -0.39; Si(s) 0.49 1.74 0.07"}}, "run_times": ["a search for a fragment's poses with the learned potential PET-MAD (67 atoms): 128 s on 16 vCPUs (Intel Xeon).", "a search for a step's saddles with the learned potential PET-MAD (67 atoms): 456 s on 16 vCPUs (AMD EPYC).", "rev-vdW-DF2 search for a saddle and its ends in our DFT code, with the learned potential PET-MAD choosing the steps, 2 runs (67 atoms): 890 to 1,254 s each on 16 vCPUs (Intel Xeon).", "rev-vdW-DF2 relaxation of a slab in our DFT code (64 atoms): 52 s on 16 vCPUs (Intel Xeon).", "rev-vdW-DF2 single point on a slab in our DFT code, with a search for lower electronic states, 3 runs (64 to 67 atoms): 15 to 281 s each on 16 vCPUs (AMD EPYC, Intel Xeon).", "r²SCAN+rVV10 single point on a slab in our DFT code, with a search for lower electronic states, 2 runs (64 to 67 atoms): 92 to 273 s each on 16 vCPUs (AMD EPYC, Intel Xeon).", "optB88-vdW single point on a slab in our DFT code, with a search for lower electronic states, 2 runs (64 to 67 atoms): 25 to 37 s each on 16 vCPUs (AMD EPYC, Intel Xeon).", "RPBE single point on a slab in our DFT code, with a search for lower electronic states, 2 runs (64 to 67 atoms): 24 to 58 s each on 16 vCPUs (AMD EPYC, Intel Xeon).", "searches for saddles and their ends with a learned potential, and not DFT (67 atoms): 12 s on one shared H100.", "rev-vdW-DF2 force constants of an adsorbate by finite differences in our DFT code (67 atoms): 168 s on 16 vCPUs (AMD EPYC)."]}